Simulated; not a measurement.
{"formula": "Ir2S3", "space_group": "R-3c", "property": "large polarons", "method": {"name": "r²SCAN, by Fröhlich's model and Feynman's solution of it, from the band masses, the Born charges and the vibrations at Γ", "program": "dft", "known_error": "In our tests on six simple semiconductors and halides, the electrons' coupling lay within 20% of the value that follows from measurements in five (listed by Devreese, arXiv:cond-mat/0004497) and was half of it in CuCl (whose measured phonon we took from memory), and holes, edges of d or f bands and compounds of Pb, Bi or Po weren't tested."}, "notes": ["Spin–orbit coupling is left out. Where an edge is made of the levels of Ir, other than s levels, it can change that carrier's mass severalfold, and the other values change with the mass.", "Masses are in electron masses, at the polar phonons' energy from each band edge, and α is the Fröhlich coupling. The model leaves out short-range forces, which can trap a carrier whatever its α.", "Here k is in the reciprocal vectors of the cell that is given.", "The remaining notes are on the crystal's structure and ground state.", "The gap in r²SCAN is typically 20 to 30% too narrow, by our tests."], "caution": "Some of these results are doubtful; see the notes after them.", "structure": {"cell": {"a": 5.999, "c": 15.771}, "sites": [["Ir", "12c", 0, 0, 0.1483], ["S", "18e", 0.2969, 0, 0.25]], "relaxed_in": "r²SCAN", "starting_structure": "a calculated one from the Materials Project"}, "values": {"electron_frohlich_coupling": 0.056, "electron_polaron_binding_meV": 2.6, "electron_polaron_mass_m_e": 1.2, "hole_frohlich_coupling": null, "hole_polaron_binding_meV": null, "hole_polaron_mass_m_e": null, "mean_longitudinal_polar_phonon_meV": 46}, "ground_state": {"method": "r²SCAN", "program": "dft", "energy_above_hull_meV_per_atom": 0, "magnetic_order": "none"}, "notes_on_the_results": {"notes": ["ε∞ is 16.14 and ε₀ is 16.9, and 1/ε∞ − 1/ε₀, as a mean over directions, is 0.00276. The longitudinal polar modes that screen most lie between 41 and 50 meV.", "Electrons, at a point near k = (0.14, 0.43, 1): the conductivity mass is 1.2, and α uses ⟨√m⟩² = 1.3. Summed over the polar modes, α is 0.06, and with a mean phonon of 46 meV the length √(ħ/2mω) is 7.9 Å. The polaron is bound by 2.6 meV, and its mass is 1.2. By direction and band, the masses run from about 0.66 to 2.4 or more, so one mass stands for them only roughly. Another valley at a point near k = (0.39, 0, 1.34), 0.07 eV further from the gap, is left out.", "Holes, at a point near k = (0.21, 0.12, 0.88): the conductivity mass is 0.91, and α uses ⟨√m⟩² = 1.2. Summed over the polar modes, α is 0.05, and with a mean phonon of 46 meV the length √(ħ/2mω) is 8.3 Å. The polaron is bound by 2.4 meV, and its mass is 0.92. With the band's anisotropy, the coupling is taken to add to the polaron's mass as α = 0.07 would in a round band. By direction and band, the masses run from about 0.39 to 3.9 or more, so one mass stands for them only roughly. None of these numbers for the holes counts as a value, since in r²SCAN another valley at Γ, or a flat stretch of the band, lies within 0.05 eV of their edge, and the model leaves that out.", "With so narrow a calculated gap, ε∞ and a light band's mass can be far off, and the polarons' values with them."]}, "run_times": {"this_property": ["r²SCAN DFPT Γ-point phonons, permittivity and Born charges with their ground state (10 atoms, 162 k-points, further k-points of its own for the field's response): 26 s on 16 vCPUs (AMD EPYC).", "r²SCAN single point with band energies, 2 runs (10 atoms, 4×4×4 k-mesh): 5 s (bands at 197 k-points) and 6 s (bands at 393 k-points) on 16 vCPUs (AMD EPYC).", "r²SCAN single point with band energies, 6 runs (10 atoms, 4×4×4 k-mesh): from 7 s (bands at 1 k-point) to 13 s (bands at 11 k-points) on 4 vCPUs (Intel Xeon), summing to 60 s.", "Together these used 14 vCPU-minutes."]}}